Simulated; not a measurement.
{"series": "Wet etching by water, with no further water molecules: Ga(OH)₂(H₂O) bound to an element of group V", "what_changes": "the group that leaves", "about": "These values are gathered from the members' own records, and the series may have further members that aren't given here. A pair of members is compared in the methods that have both. The methods disagree on it if two put it in opposite orders, each by more than any stated margin, and it's otherwise too close to tell if one is within that margin. Signs are counted likewise. A percentage is null where the mean size is within the margin. Agreement between methods doesn't show that they're right.", "quantities": [{"quantity": "the free-energy barrier at 25 °C, in kJ/mol, as the largest rise from the separate reactants, their complex or an intermediate", "methods_and_checks": ["Each cluster is a free molecule, whose name gives the bond that breaks after a dash, or as atoms 1 and 2 of its SMILES, and one step's rate isn't a film's etch rate. The functionals' values are def2-TZVPD single points by PySCF 2.15.1, in SMD water unless another continuum is named, on B3LYP-D4's structures, which a learned potential proposed, and with B3LYP-D4's vibrations. Any CCSD(T) is Psi4 1.11's DLPNO, with MP2's correction to the basis limit and ωB97M-V's solvation. The separate reactants are the cluster alone, and the etchant with its waters, each at 1 mol/L but for water, which is pure. Every method's barrier is along the path whose top is the lowest found by ωB97M-V, though it may start from a minimum beside that path, and every method's highest free energy is on that same path, which needn't be the lowest by the other methods. These calculations missed their check against measurements. ωB97M-V's barriers are 13 kJ/mol (17%) off on average for molecules in water, and order 49 of 53 clearly different pairs rightly, but its differences are about as far off as the measured ones are large. Against films' etch rates it's 27 kJ/mol (30%) off for Si, Ge and their compounds, and 44 (54%) too low for metals' oxides. It orders only 24 of 35 clear pairs of films rightly, and wrongly makes nitride faster than silica in dilute HF, and Ge slower than Si in H₂O₂.", "A metal starts with at most four neighbours here, fewer than it has in many solids, and so may react far more easily than its film. Its levels include its uptake of water, which is taken to be fast, so they aren't like for like with a nonmetal's. It can take up only the case's own few waters, which it shares with any second metal, so it may still have too few."], "members": [{"member": "Ga(OH)₂(H₂O)–PH₂", "note": "Hydrolysis.", "ωB97M-V": 87.4, "PBE0-D3(BJ)": 69.3, "r²SCAN-D4": 64.3, "LC-ωPBE-D3(BJ)": 74.0, "CCSD(T)": 92.4, "ωB97M-V in C-PCM": 85.2}, {"member": "Ga(OH)₂(H₂O)–AsH₂", "note": "Hydrolysis.", "ωB97M-V": 98.1, "PBE0-D3(BJ)": 81.9, "r²SCAN-D4": 76.3, "LC-ωPBE-D3(BJ)": 84.0, "CCSD(T)": 107.4, "ωB97M-V in C-PCM": 103.3}], "agreement": {"margin": 4.0, "all methods": {"on_each_member's_sign": {"agree": 2, "disagree": 0}, "on_each_pair's_order": {"agree": 1, "disagree": 0}}, "PBE0-D3(BJ) against ωB97M-V": {"on_each_member's_sign": {"agree": 2, "disagree": 0}, "on_each_pair's_order": {"agree": 1, "disagree": 0}, "mean_difference": -17.1, "mean_absolute_difference_as_percent_of_the_mean_size": 18.5, "mean_absolute_difference_in_changes_between_members_as_percent_of_their_mean_size": 17.8}, "r²SCAN-D4 against ωB97M-V": {"on_each_member's_sign": {"agree": 2, "disagree": 0}, "on_each_pair's_order": {"agree": 1, "disagree": 0}, "mean_difference": -22.5, "mean_absolute_difference_as_percent_of_the_mean_size": 24.2, "mean_absolute_difference_in_changes_between_members_as_percent_of_their_mean_size": 12.1}, "LC-ωPBE-D3(BJ) against ωB97M-V": {"on_each_member's_sign": {"agree": 2, "disagree": 0}, "on_each_pair's_order": {"agree": 1, "disagree": 0}, "mean_difference": -13.8, "mean_absolute_difference_as_percent_of_the_mean_size": 14.8, "mean_absolute_difference_in_changes_between_members_as_percent_of_their_mean_size": 6.5}, "CCSD(T) against ωB97M-V": {"on_each_member's_sign": {"agree": 2, "disagree": 0}, "on_each_pair's_order": {"agree": 1, "disagree": 0}, "mean_difference": 7.15, "mean_absolute_difference_as_percent_of_the_mean_size": 7.7, "mean_absolute_difference_in_changes_between_members_as_percent_of_their_mean_size": 40.2}, "ωB97M-V in C-PCM against ωB97M-V": {"on_each_member's_sign": {"agree": 2, "disagree": 0}, "on_each_pair's_order": {"agree": 1, "disagree": 0}, "mean_difference": 1.5, "mean_absolute_difference_as_percent_of_the_mean_size": 4.0, "mean_absolute_difference_in_changes_between_members_as_percent_of_their_mean_size": 69.2}}}, {"quantity": "the path's highest free energy above the separate reactants at 25 °C, in kJ/mol", "methods_and_checks": ["Each cluster is a free molecule, whose name gives the bond that breaks after a dash, or as atoms 1 and 2 of its SMILES, and one step's rate isn't a film's etch rate. The functionals' values are def2-TZVPD single points by PySCF 2.15.1, in SMD water unless another continuum is named, on B3LYP-D4's structures, which a learned potential proposed, and with B3LYP-D4's vibrations. Any CCSD(T) is Psi4 1.11's DLPNO, with MP2's correction to the basis limit and ωB97M-V's solvation. The separate reactants are the cluster alone, and the etchant with its waters, each at 1 mol/L but for water, which is pure. Every method's barrier is along the path whose top is the lowest found by ωB97M-V, though it may start from a minimum beside that path, and every method's highest free energy is on that same path, which needn't be the lowest by the other methods. These calculations missed their check against measurements. ωB97M-V's barriers are 13 kJ/mol (17%) off on average for molecules in water, and order 49 of 53 clearly different pairs rightly, but its differences are about as far off as the measured ones are large. Against films' etch rates it's 27 kJ/mol (30%) off for Si, Ge and their compounds, and 44 (54%) too low for metals' oxides. It orders only 24 of 35 clear pairs of films rightly, and wrongly makes nitride faster than silica in dilute HF, and Ge slower than Si in H₂O₂.", "A metal starts with at most four neighbours here, fewer than it has in many solids, and so may react far more easily than its film. Its levels include its uptake of water, which is taken to be fast, so they aren't like for like with a nonmetal's. It can take up only the case's own few waters, which it shares with any second metal, so it may still have too few."], "members": [{"member": "Ga(OH)₂(H₂O)–PH₂", "ωB97M-V": 87.4, "PBE0-D3(BJ)": 69.1, "r²SCAN-D4": 62.3, "LC-ωPBE-D3(BJ)": 74.0, "CCSD(T)": 92.4, "ωB97M-V in C-PCM": 82.3}, {"member": "Ga(OH)₂(H₂O)–AsH₂", "ωB97M-V": 98.1, "PBE0-D3(BJ)": 81.9, "r²SCAN-D4": 76.3, "LC-ωPBE-D3(BJ)": 84.0, "CCSD(T)": 107.4, "ωB97M-V in C-PCM": 103.3}], "agreement": {"margin": 4.0, "all methods": {"on_each_member's_sign": {"agree": 2, "disagree": 0}, "on_each_pair's_order": {"agree": 1, "disagree": 0}}, "PBE0-D3(BJ) against ωB97M-V": {"on_each_member's_sign": {"agree": 2, "disagree": 0}, "on_each_pair's_order": {"agree": 1, "disagree": 0}, "mean_difference": -17.2, "mean_absolute_difference_as_percent_of_the_mean_size": 18.6, "mean_absolute_difference_in_changes_between_members_as_percent_of_their_mean_size": 19.6}, "r²SCAN-D4 against ωB97M-V": {"on_each_member's_sign": {"agree": 2, "disagree": 0}, "on_each_pair's_order": {"agree": 1, "disagree": 0}, "mean_difference": -23.5, "mean_absolute_difference_as_percent_of_the_mean_size": 25.3, "mean_absolute_difference_in_changes_between_members_as_percent_of_their_mean_size": 30.8}, "LC-ωPBE-D3(BJ) against ωB97M-V": {"on_each_member's_sign": {"agree": 2, "disagree": 0}, "on_each_pair's_order": {"agree": 1, "disagree": 0}, "mean_difference": -13.8, "mean_absolute_difference_as_percent_of_the_mean_size": 14.8, "mean_absolute_difference_in_changes_between_members_as_percent_of_their_mean_size": 6.5}, "CCSD(T) against ωB97M-V": {"on_each_member's_sign": {"agree": 2, "disagree": 0}, "on_each_pair's_order": {"agree": 1, "disagree": 0}, "mean_difference": 7.15, "mean_absolute_difference_as_percent_of_the_mean_size": 7.7, "mean_absolute_difference_in_changes_between_members_as_percent_of_their_mean_size": 40.2}, "ωB97M-V in C-PCM against ωB97M-V": {"on_each_member's_sign": {"agree": 2, "disagree": 0}, "on_each_pair's_order": {"agree": 1, "disagree": 0}, "mean_difference": 0.05, "mean_absolute_difference_as_percent_of_the_mean_size": 5.6, "mean_absolute_difference_in_changes_between_members_as_percent_of_their_mean_size": 96.3}}}, {"quantity": "the free energy of the whole reaction with the neutral reagent, between separate molecules with no explicit water at 25 °C, in kJ/mol", "methods_and_checks": ["Each cluster is a free molecule, whose name gives the bond that breaks after a dash, or as atoms 1 and 2 of its SMILES, and one step's rate isn't a film's etch rate. The functionals' values are def2-TZVPD single points by PySCF 2.15.1, in SMD water unless another continuum is named, on B3LYP-D4's structures, which a learned potential proposed, and with B3LYP-D4's vibrations. Any CCSD(T) is Psi4 1.11's DLPNO, with MP2's correction to the basis limit and ωB97M-V's solvation. The separate reactants are the cluster alone, and the etchant with its waters, each at 1 mol/L but for water, which is pure.", "Against eight measured equilibria, ωB97M-V's net reactions are 28 kJ/mol (109%) too favourable for the four in which HF replaces a borate's OH, and 6 (47%) off on average for the rest."], "members": [{"member": "Ga(OH)₂(H₂O)–PH₂", "ωB97M-V": -19.5, "PBE0-D3(BJ)": -9.1, "r²SCAN-D4": -17.5, "LC-ωPBE-D3(BJ)": -17.4, "CCSD(T)": -17.9, "ωB97M-V in C-PCM": -21.0}, {"member": "Ga(OH)₂(H₂O)–AsH₂", "ωB97M-V": -3.9, "PBE0-D3(BJ)": 5.7, "r²SCAN-D4": -3.4, "LC-ωPBE-D3(BJ)": -3.9, "CCSD(T)": -2.5, "ωB97M-V in C-PCM": -4.3}], "agreement": {"margin": 4.0, "all methods": {"on_each_member's_sign": {"agree": 1, "disagree": 1}, "on_each_pair's_order": {"agree": 1, "disagree": 0}}, "PBE0-D3(BJ) against ωB97M-V": {"on_each_member's_sign": {"agree": 1, "disagree": 0, "too_close_to_tell": 1}, "on_each_pair's_order": {"agree": 1, "disagree": 0}, "mean_difference": 10.0, "mean_absolute_difference_as_percent_of_the_mean_size": 85.5, "mean_absolute_difference_in_changes_between_members_as_percent_of_their_mean_size": 5.1}, "r²SCAN-D4 against ωB97M-V": {"on_each_member's_sign": {"agree": 1, "disagree": 0, "too_close_to_tell": 1}, "on_each_pair's_order": {"agree": 1, "disagree": 0}, "mean_difference": 1.25, "mean_absolute_difference_as_percent_of_the_mean_size": 10.7, "mean_absolute_difference_in_changes_between_members_as_percent_of_their_mean_size": 9.6}, "LC-ωPBE-D3(BJ) against ωB97M-V": {"on_each_member's_sign": {"agree": 1, "disagree": 0, "too_close_to_tell": 1}, "on_each_pair's_order": {"agree": 1, "disagree": 0}, "mean_difference": 1.05, "mean_absolute_difference_as_percent_of_the_mean_size": 9.0, "mean_absolute_difference_in_changes_between_members_as_percent_of_their_mean_size": 13.5}, "CCSD(T) against ωB97M-V": {"on_each_member's_sign": {"agree": 1, "disagree": 0, "too_close_to_tell": 1}, "on_each_pair's_order": {"agree": 1, "disagree": 0}, "mean_difference": 1.5, "mean_absolute_difference_as_percent_of_the_mean_size": 12.8, "mean_absolute_difference_in_changes_between_members_as_percent_of_their_mean_size": 1.3}, "ωB97M-V in C-PCM against ωB97M-V": {"on_each_member's_sign": {"agree": 1, "disagree": 0, "too_close_to_tell": 1}, "on_each_pair's_order": {"agree": 1, "disagree": 0}, "mean_difference": -0.95, "mean_absolute_difference_as_percent_of_the_mean_size": 8.1, "mean_absolute_difference_in_changes_between_members_as_percent_of_their_mean_size": 7.1}}}]}